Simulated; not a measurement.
{"formula": "Ba3Ir2Zn7", "space_group": "I4/mmm", "property": "plasma frequency and Fermi velocity", "method": {"name": "r²SCAN", "program": "The DFT code and BoltzTraP2 26.3.1", "known_error": "In our tests on 28 metals, its plasma frequencies missed the measured ones by 13% in the median and were mostly too high, most of all in the magnets Fe and FeSn, at 1.7 and 2.6 times the measured."}, "notes": ["BoltzTraP2 interpolated the bands from 3553 irreducible k-points. The sums over the Fermi surface are at 300 K, without spin–orbit coupling. The plasma frequency is Drude's, unscreened. All electrons are taken to have one mean free path λ, which isn't calculated. Correlations that make electrons heavier are left out."], "structure": {"cell": {"a": 4.889, "c": 26.445}, "sites": [["Ba", "2a", 0, 0, 0], ["Ba", "4e", 0, 0, 0.1817], ["Ir", "4e", 0, 0, 0.4084], ["Zn", "2b", 0, 0, 0.5], ["Zn", "4e", 0, 0, 0.318], ["Zn", "8g", 0, 0.5, 0.0909]], "relaxed_in": "r²SCAN", "starting_structure": "a calculated one from the Alexandria database"}, "values": {"plasma_frequency_eV": 2.01, "rms_fermi_velocity_1e5_m_per_s": 3.51, "resistivity_times_mean_free_path_1e-16_ohm_m2": 47.5, "lowest_plasma_frequency_eV": 1.74, "highest_plasma_frequency_eV": 2.13, "resistivity_times_mean_free_path_along_best_axis_1e-16_ohm_m2": 42.6, "resistivity_times_mean_free_path_along_worst_axis_1e-16_ohm_m2": 62.1}, "ground_state": {"method": "r²SCAN", "program": "dft", "energy_above_hull_meV_per_atom": 47, "magnetic_order": "none"}, "notes_on_the_results": {"notes": ["The plasma frequency is 2.13 eV in the ab plane and 1.74 along c, with a root mean square of 2.01. On their own k-mesh, these sums have 0.33 states per eV and atom at the Fermi level.", "The resistivity times λ is 42.6 × 10⁻¹⁶ Ω m² in the ab plane and 62.1 along c, with a harmonic mean of 47.5."]}, "run_times": {"this_property": ["r²SCAN single point with band energies (12 atoms, 128 k-points, bands at 35 k-points): 32 s on 4 vCPUs (AMD EPYC).", "r²SCAN single point with band energies, 12 runs (12 atoms, 128 k-points): from 10 s (bands at 72 k-points) to 67 s (bands at 1,223 k-points) on 16 vCPUs (AMD EPYC), summing to 7.4 min.", "BoltzTraP2, band interpolation and Boltzmann transport, 5 runs (12 atoms, 8 bands): from 5 s (35 irreducible k-points) to 16 s (1,223 irreducible k-points) on 4 vCPUs (Intel Xeon), summing to 40 s.", "BoltzTraP2, band interpolation and Boltzmann transport (12 atoms, 8 bands, 3,553 irreducible k-points): 80 s on 32 vCPUs (AMD EPYC).", "Together these used 2.8 vCPU-hours."]}}